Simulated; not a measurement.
{"formula": "CuMgInTe3", "space_group": "Cm", "property": "point defect", "of": {"defect": "In vacancy"}, "method": {"name": "r²SCAN+rVV10 supercell at one k-point, searched from several starting structures in PBEsol, corrected for its size, and set against HSE06's band edges", "program": "VASP 6.6.1, with our DFT code for the band edges and the permittivity, our DFT code for the search for higher spins, and pydefect 0.10.1 for the correction"}, "notes": ["Charges from +3 to −3 were calculated, in a supercell of 48 atoms whose images lie 10.9 Å apart. There, at one mean-value k-point, away from Γ, VASP relaxed 32 defect structures with PBEsol, and then, with r²SCAN+rVV10, the best at each charge that the defect held. A relaxation stops, often at its first step in the second functional, once it is predicted to gain under 4 meV more in the first or 8 meV in the second, and that gain is counted. One that runs out of steps may have up to 50 meV left. The size correction (after Kumagai and Oba) uses a static permittivity of 10.5 to 11.0 by axis.", "The remaining notes are on the crystal's structure and ground state.", "r²SCAN+rVV10 puts Cu's and Ag's filled d levels too high, so such a compound's gap is typically 0.6 to 1.1 eV too narrow, and can close.", "With spin–orbit coupling a gap in r²SCAN+rVV10 is usually too narrow, so it needn't be nearer the real one than the gap without."], "caution": "Some of these results are doubtful; see the notes after them.", "values": {"host_band_gap_eV": 1.42, "stable_charges": null, "transition_levels": [{"charges": "0/-1", "above_valence_band_eV": null, "below_conduction_band_eV": null}, {"charges": "-1/-2", "above_valence_band_eV": null, "below_conduction_band_eV": null}, {"charges": "-2/-3", "above_valence_band_eV": 1.18, "below_conduction_band_eV": 0.24}], "formation_energy_with_fermi_level_at_valence_band_top_eV": {"0": null, "-1": null, "-2": null, "-3": null}, "formation_energy_with_fermi_level_in_mid_gap_eV": null, "growth_for_these_energies": {"favours_the_defect": "most", "chemical_potentials_from_elements_at_0_K_eV": {"In": -1.09}, "in_equilibrium_with": ["the phases into which the crystal would decompose, in its place", "solid MgTe from the Materials Project", "solid CuInTe₂ from the Materials Project", "solid Cu₅Te₄ from our own calculations", "solid MgTe₂ from the Materials Project"]}, "opposite_growth": {"chemical_potentials_from_elements_at_0_K_eV": {"In": -0.42}, "in_equilibrium_with": ["the phases into which the crystal would decompose, in its place", "elemental Cu", "solid CuInTe₂ from the Materials Project", "solid InTe (structure by analogy)"], "adds_to_formation_energy_eV": 0.66}, "unpaired_electrons": {"-1": null, "-2": null, "-3": null}}, "structure": {"cell": {"a": 14.748, "b": 4.443, "c": 6.277, "beta": 115.18}, "sites": [["Cu", "2a", 0, 0, 0], ["Mg", "2a", 0.3384, 0, 0.3245], ["In", "2a", 0.6631, 0, 0.6373], ["Te", "2a", 0.1572, 0, 0.9131], ["Te", "2a", 0.4985, 0, 0.2042], ["Te", "2a", 0.8448, 0, 0.5957]], "relaxed_in": "r²SCAN+rVV10", "starting_structure": "a calculated one, made by putting other elements into a structure from the Materials Project or the Crystallography Open Database and relaxing it with the learned potential PET-OMat"}, "ground_state": {"method": "r²SCAN+rVV10", "program": "our DFT code", "energy_above_hull_meV_per_atom": 27, "magnetic_order": "none"}, "notes_on_the_results": {"notes": ["Aligned by the mean electrostatic potential, HSE06's valence-band top lies 0.45 eV below r²SCAN+rVV10's, and its conduction-band bottom 0.12 eV above r²SCAN+rVV10's, whose gap is 0.86 eV with the supercell's settings. These values leave out spin–orbit coupling, which narrows the ground state's gap by 0.12 eV. Unless it is said below, a deep level stays put while those edges move, so its depth changes by that edge's shift.", "The level (0/−1) isn't given: a further hole may well be held like the one before it, but this method can't show how deeply. It isn't known whether the defect can turn positive.", "At a charge of −3, its 4 nearest Te (at first 2.77 to 2.84 Å away) move about 0.25 Å inwards. At a charge of −2, with one unpaired electron and 67% of the atoms' spin on one Te and two Cu, its 4 nearest Te (at first 2.77 to 2.84 Å away) move about 0.25 Å inwards. At a charge of −1, with two unpaired electrons and 40% of the atoms' spin on one Te and two Cu, its 4 nearest Te (at first 2.77 to 2.84 Å away) move about 0.3 Å inwards.", "At a charge of +1 it or the atoms near it can rearrange, but the best such structure that was found seems to miss being stable by 0.21 eV (which isn't settled) where it comes nearest: one Te atom nearby moves 2.1 Å towards the site, and then has 2 Te at 2.88 Å and 1 In at 3.13 Å.", "These energies put the crystal 27 meV per atom above its competing phases of other formulas, which is within the functional's error, so it is taken as level with them, which narrows the chemical potentials' range or fixes them.", "Where a closed shell's last filled and first empty orbitals lay close in energy and were at least partly localised, our DFT code relaxed it in r²SCAN+rVV10 both without spin and as a triplet. For the charge of +3, where they lay 0.45 eV apart, the triplet puts a hole into the valence band, and so isn't counted as a state of the defect; its total energy is 0.29 eV higher than the closed shell's. For the charge of +1, where they lay 0.72 eV apart, the triplet lies 0.72 eV higher than the closed shell once the spread carriers have moved with the band edges (0.27 eV higher before). For the charge of −1, where they lay 0.11 eV apart, the triplet was then relaxed in VASP too, and there it lies 0.07 eV lower than the closed shell, and so takes its place. So the spin at −1 is unsure in r²SCAN+rVV10. No state with opposed spins and no net moment was sought.", "At a charge of −1 or above, the vacancy's holes can bond the anions around it in many ways. So further starting structures brought those anions together, or moved one towards the empty site. The most promising new structures, if any, were also relaxed in r²SCAN+rVV10, and count where it finds them clearly lower. A still lower one isn't ruled out. That near the conduction-band bottom, and at so high a charge, (−2/−3) may not lie in the gap at all, given the error of the correction for the cell's size.", "This method gives each carrier all of its band edge's move from r²SCAN to HSE06, or none of it, though a carrier may really take a part. Carriers that several atoms near the defect share are given none, which may leave the calculated state too low at a charge of +3, +2, +1, −1 and −2. So the energy at a charge of +3, +1 or −1 turns on that, and isn't settled. That leaves the list of stable charges and the levels (0/−1) and (−1/−2) unsettled.", "These further numbers aren't settled. By r²SCAN+rVV10's own states, at +3, +2, +1, 0, −1, −2 and −3, (0/−1) lies 0.48 eV inside the valence band.", "With the Fermi level at the conduction-band bottom, Mg on In's site and a distant vacancy of Mg together seem to cost less, so there this vacancy may turn into such a pair.", "These numbers aren't settled, and are only for information. The charges that came out stable are 0, −1, −2 and −3. Counted from the valence-band top, the runs put the level (−1/−2) at 0.65 eV.", "With the Fermi level at the valence-band top, the formation energy is 2.76 eV at a charge of +2. By these runs that charge is never stable, and in a larger cell the defect may not keep it.", "With the Fermi level near enough to the conduction-band bottom its energy is below zero, so it would form until it had pushed the Fermi level back.", "The size correction reaches 2.1 eV, so the energy at a charge of −3 is less sure. The depth of the level (−2/−3) is nearly all the valence-band top's move to HSE06's and the size correction, so it may in truth be shallow. Each charge's spin was chosen at a k-point that splits degenerate levels, and in PBEsol unless another came close there or a triplet was run as above, so a higher one may be the true one. Only the nearest neighbours are listed, so longer bonds may be left out.", "Separate calculations, on this crystal or similar ones, suggest that, at a charge of 0, −1, −2 or −3, the vacancy may have a lower structure than this search found, in which an atom of another element has left its own site for the empty one. So the values that this is estimated to change most aren't given, and others may be off by some tenths of an eV. The other values and notes are for the structures that were found, which may persist behind a barrier that wasn't calculated."], "on_the_method": {"known_error": "This sort of defect wasn't checked systematically, but donors' levels deeper than 0.1 eV were 0.4 eV from measured ones on average, and anion vacancies' 0.6 eV; formation energies were 0.5 eV off for Schottky and Frenkel pairs, nearly all in halides, and a like calculation of neutral oxygen vacancies was 0.8 eV off."}}, "run_times": {"this_property": ["Our DFT code, r²SCAN single point, 2 runs (6 atoms): 12 s (48 k-points) and 22 s (192 k-points) on 4 vCPUs (AMD EPYC).", "Our DFT code, r²SCAN single point with band energies, 2 runs (6 atoms, 135 k-points): 18 s (bands at 22 k-points) and 35 s (bands at 164 k-points) on 4 vCPUs (AMD EPYC).", "Our DFT code, HSE06 single point with band energies (6 atoms, 72 k-points, bands at 3 k-points): 80 s on 16 vCPUs (AMD EPYC).", "Our DFT code, r²SCAN single point with band energies (6 atoms, 135 k-points, bands at 4 k-points): 12 s on 4 vCPUs (Intel Xeon 6975P-C).", "Our DFT code, r²SCAN DFPT Γ-point phonons, permittivity and Born charges with their ground state (6 atoms, 135 k-points, further k-points of its own for the field's response): 4.6 min on 4 vCPUs (Intel Xeon 6975P-C).", "pydefect, finite-size charge corrections, 53 runs: 2 to 3 s each on 4 vCPUs, summing to 2.1 min.", "Our DFT code, r²SCAN+rVV10 relaxation of a supercell's atoms, to compare its spins, 6 runs (47 atoms, 1 k-point): from 54 s (2 steps) to 6.5 min (spin-polarised, 9 steps) on 4 vCPUs (Intel Xeon), summing to 20 min.", "Its runs, timed or not, include those on the perfect crystal, and any on an element, but not those behind its hull of competing phases."]}}